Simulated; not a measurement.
{"fragment": "SiHI2", "formula": "SiHI2", "covered_by": "Si*, 16 in the cell, or 15.3 a nm²", "face": "δ-Ni₂Si(100)", "about": "Part of a network of reactions for the thermal atomic layer deposition of Ni2Si on itself. The slab was cut from the crystal at rev-vdW-DF2's lattice (a = 5.016, b = 3.715, c = 7.040 Å), and is 6.9 Å thick, with its lowest 44% of atoms held and Ni outermost. In rev-vdW-DF2 it had the lowest surface energy, by only 1 to 3%, of 57 endings of 9 low-index faces that aren't polar, each in its smallest cell, at chemical potentials midway between those of the film's equilibria with its two neighbouring solids. In rev-vdW-DF2's tests of this slab with Cl, CO and an adatom, a finer k-mesh than the energies' moved an energy of adsorption by up to 0.007 eV (0.5%), a wider cell (where the site was the same) by 0.009 eV (0.7%), and more held layers by 0.07 eV (5.0%), where the percentages are of those energies' mean size. The film is taken to be this form of the crystal, though it may grow in another, or be amorphous.", "method": "Plane-wave PAW DFT in our DFT code. rev-vdW-DF2 made the structures and vibrations, from starts that learned potentials proposed, and r²SCAN+rVV10, optB88-vdW and RPBE are single points on those structures. optB88-vdW is close kin to rev-vdW-DF2, so their agreement shows little. RPBE has no dispersion, so it binds large fragments too weakly, to the slab and to each other. A star marks what is adsorbed. Energies are electronic, with no zero-point energy unless they say so. PET-MAD ran with D3 dispersion. The slab is Ni48Si24, with its lowest 32 atoms held, in a cell of 1.05 nm² by 25 Å, with a dipole correction. Its k-mesh is 2×2 shifted for structures and 3×3 for energies, which are extrapolated from a Gaussian smearing of 0.2 eV. Each energy had a search for lower electronic states. rev-vdW-DF2's also tested for a magnet, and the other methods have spin only where it found one. In a bond or a structure the slab's atoms are marked (s) and the layer's (l), and z is from the slab's highest atom under the layer alone. Atoms count as bonded within 1.22 times the sum of their covalent radii plus 0.1 Å, and hollows of different stacking aren't told apart. Wavenumbers are with the slab held still, so by the reduced mass the stretch of a bond to one of its atoms is too low, by up to about half where that atom is much the lighter. The layer is held still too, so the stretch of a heavy atom's bond to one of its light atoms can be several times too low. The layer serves as the surface. Its atoms stay near their places in the lowest arrangement found in which all touch the slab, and none of the slab's moves by over about 1.8 Å. Each energy is taken against that layer alone. Whatever the equation names is added to the whole layer. Whether such a layer would form, or last at a process's temperature, isn't tested here.", "the_layer_alone_in_rev-vdW-DF2": {"copies_by_their_bonds": {"Si to 3 Ni and 2 Si": 5, "Si to 1 Ni": 4, "Si to 2 Ni": 3, "Si to 2 Ni and 1 Si": 2, "Si to 3 Ni and 3 Si": 1, "Si to 3 Ni": 1}, "contacts_of_bonding_length_between_copies": {"Si–Si": 23}}, "known_errors": ["Against 9 binding energies of H, O and small molecules on Ru, Rh and Ir, derived from measurements, the mean absolute error was 0.33 eV (29% of the mean size) in rev-vdW-DF2, 0.49 (43%) in r²SCAN+rVV10, 0.33 (29%) in optB88-vdW and 0.29 (25%) in RPBE. In rev-vdW-DF2, all of them were too strong. RPBE's error is mostly that of NH₃ and two alkanes, which it binds too weakly or not at all. In rev-vdW-DF2, 7 differences between them of over 0.2 eV (0.61 on average) were 25% off, and 100% had the right sign. So rev-vdW-DF2 missed our pass mark (0.2 eV and 25%, with differences under 50% off and 85% right in sign). Trends between faces are barely tested. No measured case had a halogen, a precursor or a large ligand, or was on Mo or a compound.", "That check is of clean faces. Among spectators only two values were checked, water's binding among O on Ru and CO's barrier to burning among O on Rh (with 0.44 of a layer, against the measured 0.5), and the mean absolute error was 0.18 eV (20% of the mean size) in rev-vdW-DF2, 0.33 (37%) in r²SCAN+rVV10, 0.18 (21%) in optB88-vdW and 0.27 (30%) in RPBE. These are too few for a pass.", "A lower arrangement may exist. A fragment that is no step's reactant has seldom had such a start.", "Of 161 random states and tops on covered faces, a search twice as long from another seed found one lower by over 0.1 eV for 29 (18%), by 1.12 eV at most, and only a higher one for 25. It found one for 1 of the 2 that had none.", "In 14 random cases with no spin in the narrower cells, VASP's r²SCAN+rVV10 gave the saddles' heights over their two ends within 0.008 eV of this program's on average (1.0% of their mean size), and 0.04 eV at worst."], "search": "The learned potential PET-MAD relaxed 112 starts, and then 64 changes to the lowest. Another learned potential relaxed the lowest again, with more starts. DFT relaxed 4 of the proposed structures.", "reaction": "2 HI(g) + SiH4(g) → SiHI2* + 2.5 H2(g)", "its_energy_eV": {"covered": {"rev-vdW-DF2": -2.48, "r²SCAN+rVV10": -2.48, "optB88-vdW": -2.58, "RPBE": -1.41, "range": "1.17 eV, 52% of their mean size (0.10 eV without RPBE)", "signs": "agree"}, "clean": {"rev-vdW-DF2": -3.98, "r²SCAN+rVV10": -4.37, "optB88-vdW": -3.83, "RPBE": -2.77}}, "rise_from_the_clean_face_eV": {"rev-vdW-DF2": 1.49, "r²SCAN+rVV10": 1.89, "optB88-vdW": 1.25, "RPBE": 1.36, "range": "0.64 eV, 43% of their mean size (0.64 eV without RPBE)", "signs": "agree"}, "in_rev-vdW-DF2": {"bonded": "Si to 1 Si", "bonded_on_the_clean_face": "I to 1 Ni (×2); Si to 3 Ni", "bonds_to_the_slab_Å": {"Si2–Si(l)": [2.36]}, "own_bonds_Å": {"I1–Si2": 2.51, "Si2–H3": 1.5, "Si2–I4": 2.47}, "bader_charge_e": -0.2, "bader_charges_e": {"I1": -0.44, "Si2": 1.34, "H3": -0.62, "I4": -0.48}, "work_function_eV": {"the_layer_alone": 4.84, "with_it": 4.99}, "wavenumbers_cm-1": "15 19 26 48 57 93 250 319 364 628 658 2070", "structure_Å": "I1 0.00 0.00 4.50; Si2 1.27 -1.99 3.64; H3 2.67 -1.47 3.44; I4 1.44 -3.74 5.37; Si(l) 0.00 -2.64 1.77"}, "doubts": ["Some of these results are doubtful; see the notes after them."], "notes_on_the_results": {"doubts": ["In rev-vdW-DF2 1 of 6 starts of SiHI2* on the clean face didn't stay as they were. The lowest of those became SiHI* + I*, 0.05 eV below the given state, which may be short-lived."]}, "run_times": ["a search for a fragment's layers with the learned potential PET-MAD (97 atoms): 3,870 s on 16 vCPUs (AMD EPYC).", "anneals by molecular dynamics, and relaxations with a learned potential, and not DFT (88 atoms): 92 s on one shared H100.", "relaxations with a learned potential, and not DFT, 2 runs (88 to 92 atoms): 1 to 8 s each on one shared H100.", "rev-vdW-DF2 relaxation of a slab in our DFT code, 9 runs (88 to 92 atoms): 44 to 258 s each on 16 vCPUs (AMD EPYC, Intel Xeon).", "rev-vdW-DF2 single point on a slab in our DFT code, with a search for lower electronic states, 4 runs (88 to 92 atoms): 24 to 1,283 s each on 16 vCPUs (AMD EPYC, Intel Xeon).", "a search for a fragment's poses with the learned potential PET-MAD (92 atoms): 602 s on 16 vCPUs (AMD EPYC).", "r²SCAN+rVV10 single point on a slab in our DFT code, with a search for lower electronic states, 2 runs (88 to 92 atoms): 164 to 180 s each on 16 vCPUs (AMD EPYC).", "optB88-vdW single point on a slab in our DFT code, with a search for lower electronic states, 2 runs (88 to 92 atoms): 46 to 166 s each on 16 vCPUs (AMD EPYC, Intel Xeon).", "RPBE single point on a slab in our DFT code, with a search for lower electronic states, 2 runs (88 to 92 atoms): 42 to 86 s each on 16 vCPUs (AMD EPYC, Intel Xeon).", "rev-vdW-DF2 force constants of an adsorbate by finite differences in our DFT code (92 atoms): 290 s on 16 vCPUs (AMD EPYC)."]}